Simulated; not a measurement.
{"formula": "Cs6O2BrCl", "space_group": "R3", "property": "refractive index and optical absorption", "method": {"name": "r²SCAN+rVV10 by independent particles, moved to HSE06's gap, without excitons, local fields, phonons or spin–orbit coupling", "program": "dft", "known_error": "In our tests on 54 crystals with direct gaps over 1.2 eV, it missed the refractive index measured below the gap by 3% on average, while Abbe numbers were about a quarter too high, and absorption near the edge was often only half the measured."}, "notes": ["The onsets share the error of HSE06's gap. In our tests on 150 semiconductors to which it gave 1 to 4 eV, HSE06 missed the measured gap by 0.3 eV on average, and was up to about 1 eV too narrow in ionic ones."], "caution": "Some of these results are doubtful; see the notes after them.", "structure": {"cell": {"a": 8.116, "c": 18.882}, "sites": [["Cs", "9b", 0.0046, 0.4283, 0], ["Cs", "9b", 0.0071, 0.5631, 0.501], ["O", "3a", 0, 0, 0.2404], ["O", "3a", 0, 0, 0.7389], ["Br", "3a", 0, 0, 0.4978], ["Cl", "3a", 0, 0, 0.9925]], "relaxed_in": "r²SCAN+rVV10", "starting_structure": "a calculated one from the Alexandria database"}, "values": {"refractive_index_at_long_wavelengths": 1.74, "electronic_permittivity": 3.01, "refractive_index_at_589_nm": 1.79, "refractive_index_at_589_nm_by_polarisation": {"across c": 1.79, "along c": 1.78}, "birefringence_at_long_wavelengths": 0.018, "birefringence_at_589_nm": 0.006, "abbe_number": null, "onset_of_direct_absorption_at_1_per_μm_eV": 3.13, "onset_above_band_gap_eV": 1.28, "onset_of_direct_absorption_at_10_per_μm_eV": 4.49, "direct_absorption_at_589_nm_per_μm": 0.47, "efficiency_of_an_ideal_solar_cell_0.5_μm_thick_by_direct_absorption_percent": 10.2}, "ground_state": {"method": "r²SCAN+rVV10", "program": "dft", "energy_above_hull_meV_per_atom": 73, "magnetic_order": "none"}, "notes_on_the_results": {"notes": ["Every transition is moved up by 0.83 eV, which makes the least direct gap 1.85 eV, as in HSE06. That is also its band gap.", "The transition across r²SCAN+rVV10's least direct gap, at Γ, is weak: its Kane energy 2|p|²/m is 0.07 eV, as a mean over polarisations (0.11 across c and 0.00 along c). That is summed over the 2 transitions within about 0.03 eV of the lowest. No transition at that point up to 3.0 eV higher has a mean Kane energy of 1 eV.", "Direct absorption that is under 1 per μm, but can still matter in a thick piece, begins at the least direct gap of 1.85 eV.", "The polarisations' onsets lie close together: their spread, from where one reaches 1 per μm to where all do, is 0.02 eV.", "Up to 9 eV, the mean ε₂, smoothed by 0.1 eV, has a peak of 3.5 at 7.8 eV.", "Light of 589 nm lies above the direct gap, so the index there is the real part of a complex one, which we haven't tested and which can change fast with the wavelength. The mean index rises by 0.0106 from 656 to 486 nm, for an Abbe number of 73.9, which doesn't count, since the crystal absorbs at or near those wavelengths.", "Sunlight (AM1.5G) offers 18.4 mA/cm² above the band gap of 1.85 eV, of which a film 500 nm thick on a mirror, with no reflection at its front, absorbs 7.3. With only the radiative loss of a perfect absorber with that gap, a film's efficiency would be 10.2%.", "The remaining notes are on the crystal's structure and ground state.", "At its size, the gap in r²SCAN+rVV10 is typically 20 to 40% too narrow, by our tests, and can be under half the real one."]}, "run_times": {"this_property": ["HSE06 single point with band energies (10 atoms, 50 k-points, bands at 2 k-points): 28 s on 16 vCPUs (Intel Xeon).", "r²SCAN+rVV10 single point with independent-particle optics (10 atoms, 4×4×4 k-mesh, 102 bands, k·p interpolation between the k-points): 61 s on 4 vCPUs (Intel Xeon).", "r²SCAN+rVV10 single point with independent-particle optics (10 atoms, 4×4×4 k-mesh, 1 k-point for the optics, 18 empty bands): 47 s on 4 vCPUs (Intel Xeon).", "Together these used 15 vCPU-minutes."]}}